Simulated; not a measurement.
{"formula": "ZrTe3", "space_group": "P2_1/m", "property": "Seebeck coefficient against doping and temperature", "of": {"carriers": "holes"}, "method": {"name": "Boltzmann equation at a constant relaxation time, on r²SCAN's bands with spin–orbit coupling and without rVV10", "program": "The DFT code and BoltzTraP2 26.3.1", "known_error": "In our tests on six undoped semimetals at 300 K, it had the wrong sign in four, and missed the measured coefficients by 9 to 177 μV/K. In later tests with the DFT code on ScAs and WSi₂, whose bands overlap by over 1 eV, it had the right signs, and missed their small coefficients by up to 7 μV/K. Our only test on a doped crystal whose bands overlap by over 0.1 eV in r²SCAN was Cu₃SbSe₄, which is really a semiconductor, and there it missed measured coefficients by up to 340 μV/K. Our checks add no k-points between the lines that a note describes, so a value can occasionally be off by several times what they show, above all where many bands cross near an edge, as in a supercell."}, "notes": ["Each mass is that of one parabolic band with as many holes and the same conductivity or Seebeck coefficient. Those are of the holes alone, and count the undoped crystal's own among them.", "While one sign of carrier conducts, the coefficient depends on how the relaxation time changes with energy, and not on its length. The second set of values has scattering in proportion to the density of states, which in doped crystals missed measurements by more, nearly always falling short, and sometimes had the wrong sign. Among undoped semimetals it had the measured sign in CoSi, NbP, NbAs, TaAs and ScAs, but on r²SCAN's bands not in Fe₂VAl.", "Doping only moves the Fermi level in the static crystal's bands, which is crude at 10²¹ per cm³. Phonon drag and polarons are left out, and whether the crystal can be so doped or so heated isn't calculated."], "caution": "Some of these results are doubtful; see the notes after them.", "values": {"net_doping_per_cm3": [1e+18, 1e+19, 1e+20, 1e+21], "seebeck_coefficient_microvolt_per_K": {"300 K": [-19, -19, -20, -31], "600 K": [-35, -35, -36, -49], "900 K": [-45, -46, -47, -59]}, "seebeck_coefficient_with_scattering_by_density_of_states_microvolt_per_K": {"300 K": [-34, -35, -36, -44], "600 K": [-53, -53, -55, -71], "900 K": [-67, -67, -69, -83]}, "seebeck_coefficient_by_axis_microvolt_per_K": {"best conducting": {"300 K": [-23, -24, -25, -47], "600 K": [-45, -45, -48, -76], "900 K": [-61, -62, -64, -92]}, "second": {"300 K": [9, 9, 10, 18], "600 K": [24, 24, 25, 32], "900 K": [41, 41, 41, 44]}, "third": {"300 K": [-12, -12, -12, 1], "600 K": [-11, -11, -11, 0], "900 K": [-2, -2, -2, 4]}}, "conductivity_over_relaxation_time_1e18_per_ohm_m_s": {"300 K": [220, 220, 210, 160], "600 K": [220, 220, 210, 160], "900 K": [220, 220, 210, 170]}, "conductivity_over_relaxation_time_by_axis_1e18_per_ohm_m_s": {"best conducting": {"300 K": [550, 550, 530, 350], "600 K": [550, 550, 530, 360], "900 K": [550, 540, 530, 380]}, "second": {"300 K": [91, 92, 93, 110], "600 K": [93, 94, 95, 110], "900 K": [95, 95, 97, 110]}, "third": {"300 K": [9.8, 9.7, 9.6, 8.4], "600 K": [9.8, 9.8, 9.7, 9.2], "900 K": [9.8, 9.8, 9.8, 9.6]}}, "undoped_seebeck_coefficient_microvolt_per_K": {"300 K": -19, "600 K": -35, "900 K": -45}, "undoped_seebeck_coefficient_with_scattering_by_density_of_states_microvolt_per_K": {"300 K": -34, "600 K": -53, "900 K": -66}, "undoped_seebeck_coefficient_by_axis_microvolt_per_K": {"best conducting": {"300 K": -23, "600 K": -45, "900 K": -61}, "second": {"300 K": 9, "600 K": 24, "900 K": 41}, "third": {"300 K": -12, "600 K": -11, "900 K": -2}}, "undoped_conductivity_over_relaxation_time_1e18_per_ohm_m_s": {"300 K": 220, "600 K": 220, "900 K": 220}, "undoped_conductivity_over_relaxation_time_by_axis_1e18_per_ohm_m_s": {"best conducting": {"300 K": 550, "600 K": 550, "900 K": 550}, "second": {"300 K": 91, "600 K": 93, "900 K": 95}, "third": {"300 K": 9.8, "600 K": 9.8, "900 K": 9.8}}, "undoped_carriers_of_each_sign_per_cm3": {"300 K": 1.1e+21, "600 K": 1.2e+21, "900 K": 1.2e+21}, "fermi_level_below_the_valence_band_top_eV": {"300 K": [0.49, 0.49, 0.5, 0.59], "600 K": [0.49, 0.49, 0.5, 0.59], "900 K": [0.48, 0.48, 0.49, 0.58]}, "conductivity_mass_in_electron_masses": {"300 K": [0.85, 0.85, 0.87, 0.97], "600 K": [0.86, 0.86, 0.87, 0.98], "900 K": [0.88, 0.88, 0.89, 1.0]}, "seebeck_mass_in_electron_masses": {"300 K": [0.49, 0.5, 0.55, 1.0], "600 K": [0.58, 0.58, 0.61, 0.86], "900 K": [0.64, 0.64, 0.65, 0.79]}, "overlap_of_these_bands_eV": 0.76}, "structure": {"cell": {"a": 5.902, "b": 3.944, "c": 10.241, "beta": 97.89}, "sites": [["Zr", "2e", 0.2104, 0.25, 0.3332], ["Te", "2e", 0.0706, 0.25, 0.83], ["Te", "2e", 0.5941, 0.25, 0.8366], ["Te", "2e", 0.7365, 0.25, 0.4466]], "relaxed_in": "r²SCAN+rVV10", "starting_structure": "a measured one from the Crystallography Open Database"}, "ground_state": {"method": "r²SCAN+rVV10", "program": "dft", "energy_above_hull_meV_per_atom": 0, "magnetic_order": "none"}, "notes_on_the_results": {"notes": ["The undoped crystal's own electrons and holes change the coefficient by 10 μV/K or more up to 10²¹ per cm³ at 300 K, up to 10²¹ at 600 K and up to 10²¹ at 900 K, and the second set's often at heavier doping and lower temperature too. Those values, of which some even have their sign reversed, hang on the overlap, and on giving electrons and holes the same relaxation time. r²SCAN can close a real gap. HSE06 gives these bands no gap.", "The bands have an overlap of 0.76 eV, against an overlap of 0.74 eV without spin–orbit coupling. A narrow gap or an overlap can change much with the method, and these results with it.", "Within 0.3 eV of their top, the valence bands have maxima at Γ (one valley).", "The sums count the calculated bands' states within 1.2 eV of the band edges, with BoltzTraP2's limit on the Fermi function's argument (fd._FD_XMAX) set to 60. For the second set, our script finds the mean squared velocity at each energy in bins of 0.005 meV, on up to eight randomly shifted k-meshes.", "BoltzTraP2 interpolated the bands from 1,245 k-points that symmetry leaves distinct, and misses further points in and around the overlap by about 11 meV. The crystal's lattice planes lie up to 10.1 Å apart, so each k-point near a band edge was put on a line of 12 across the zone, at right angles to those planes. As a check, the sums were repeated with lines of half as many, and with a Fourier series that is smoother from one line to the next, and on a coarser mesh of the interpolated bands, each time with other random shifts. That changes the given tables of Seebeck coefficients and conductivities by 2% or less, with a coefficient's size taken as at least 86 μV/K and at most 500.", "If the real crystal has a gap, even HSE06 may leave it too narrow or closed, since the structure was relaxed without one, which can move the bonds that set it.", "The undoped values hang on the overlap, and the coefficient above all on the assumption that electrons and holes have the same relaxation time.", "The values without an axis are for grains of all orientations side by side. In so low a symmetry the axes are the conductivity's principal ones, which are found anew at each doping and temperature. It can conduct under 5% as well along the third as it does at best, so the coefficient there is of little use, and a few carriers of the other sign can set it.", "No doping that was calculated gives the coefficient the carriers' own sign, so they have no power factor."]}, "run_times": {"this_property": ["r²SCAN single point (8 atoms, 40 k-points): 9 s on 4 vCPUs (Intel Xeon 6975P-C).", "r²SCAN single point (8 atoms, 392 k-points): 9 s on 16 vCPUs (AMD EPYC).", "r²SCAN single point with band energies (8 atoms, 192 k-points, bands at 282 k-points): 12 s on 16 vCPUs (AMD EPYC).", "r²SCAN+SOC single point with band energies, 6 runs (8 atoms, 224 k-points): from 25 s (bands at 52 k-points) to 5.4 min (bands at 224 k-points) on 16 vCPUs, summing to 12 min.", "BoltzTraP2, band interpolation and Boltzmann transport, 4 runs (8 atoms, 11 bands): from 33 s to 1.8 min (both of those: 1,245 irreducible k-points) on 4 vCPUs (Intel Xeon), summing to 4.4 min.", "BoltzTraP2, band interpolation and search for valleys (8 atoms, 11 bands, 802 irreducible k-points): 24 s on 4 vCPUs (Intel Xeon).", "Together these used 3.5 vCPU-hours."]}}